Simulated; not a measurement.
{"formula": "GdTi2O5", "space_group": "Pbam", "property": "Bader charges", "method": {"name": "r²SCAN+U (U = 1.4 eV on Ti), with Bader's analysis of the density", "program": "our DFT code", "known_error": "In our tests on over 100 crystals, our DFT code's and VASP's mean charges of an element differed by 0.01 e in the median, and by about 0.3 e at most, in perchlorates, where our DFT code's match a calculation with all the electrons."}, "notes": ["Sites are numbered by element in the order of the structure's list, and are given only where an element's atoms differ by 0.05 e or more.", "A Bader charge is not an oxidation state: in a salt it's usually smaller, and in an alloy it also counts how the atoms share the space.", "Our own script averages the atoms' charges, and gives any maximum of the density on a bond between two like atoms of a non-metal or metalloid to those atoms.", "The remaining notes are on the crystal's structure and ground state.", "In our tests on oxides, the gap in r²SCAN with a U missed measured ones by 0.5 eV on average, and was about as often too wide as too narrow.", "r²SCAN+U can choose the wrong magnetic order, or give one to a crystal that really has none."], "caution": "The crystal's structure or ground state is in some doubt; see the notes after the results.", "values": {"mean_charges_e": {"Gd": 2.21, "Ti": 2.19, "O": -1.32}, "charges_of_unlike_sites_e": {"Ti1": 2.06, "Ti2": 2.32, "O1": -1.33, "O2": -1.35, "O3": -1.25, "O4": -1.33}, "mean_basin_volumes_Å3": {"Gd": 14.5, "Ti": 7.6, "O": 13.2}}, "structure": {"cell": {"a": 7.611, "b": 8.592, "c": 5.857}, "sites": [["Gd", "4g", 0.1439, 0.331, 0], ["Ti", "4e", 0, 0, 0.2474], ["Ti", "4h", 0.1161, 0.6456, 0.5], ["O", "4f", 0, 0.5, 0.2822], ["O", "4g", 0.1732, 0.0593, 0], ["O", "4h", 0.1633, 0.087, 0.5], ["O", "8i", 0.1088, 0.7905, 0.2501]], "relaxed_in": "r²SCAN+U (U = 1.4 eV on Ti)", "starting_structure": "a guess, made by putting other elements into another crystal's structure, and relaxing or resizing it with learned potentials"}, "ground_state": {"method": "r²SCAN+U", "program": "our DFT code", "energy_above_hull_meV_per_atom": 0, "magnetic_order": "antiferromagnetic", "kind_of_order_is_decided_in_this_method": false}, "notes_on_the_results": {"notes": ["The remaining notes are on the crystal's structure and ground state.", "The magnetic order is undecided, since the lowest states are too close to rank with confidence."]}, "run_times": {"this_property": ["Our DFT code, r²SCAN+U single point with Bader charges (32 atoms, 112 k-points, spin-polarised): 2.6 min on 16 vCPUs (AMD EPYC)."]}}